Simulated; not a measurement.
{"film": "amorphous InGaZnO₄", "defect": "an oxygen vacancy", "method": "Plane-wave PAW DFT in VASP 6.6.1, with the potentials In_d, Ga_d_GW, Zn, O and H, at 450 eV, in a periodic amorphous cell of about 72 metal atoms, made self-consistent at the one k-point (¼, ¼, ¼). Each run begins with a rough one in PBEsol, which in a charged cell gives a BRMIX warning, as it starts from neutral atoms. Every run is a single point at a structure that r²SCAN relaxed in our DFT code, in a cell that a learned potential had quenched. A defect's structure is a minimum from a search about one site. It needn't be the lowest there, nor its charge the stable one. The cell has one defect for about 100 O, and a uniform background cancels any charge. Its O are matched to the perfect film's by the least movement, which also names any vacant site, and a distance from the defect is from the nearest of that site and its H. The O K edge is the absorption of X-rays by one O's 1s electron, in the dipole approximation, as the mean of three polarisations. The cell is made self-consistent, without spin, with a whole 1s electron or half of one taken from that O and from the cell, in the meta-GGA r²SCAN or LAK. With that density held, the empty levels are found at four special k-points. A line's energy is its level, plus the cost in total energy of the whole hole in the same functional, plus one constant for each method, which puts crystalline ZnO's highest peak at 537.6 eV, the median of seven published spectra, which span 1.1 eV. Lines are Gaussians, 1 eV wide at half height, and there are no vibrations or excitations of a second electron. Everything is for 528 to 548 eV. The edge is where the cross-section first reaches 0.25 Mb, the mean energy is weighted by it, and a peak is a maximum that stands out by 3% of the highest. An initial-state shift is the depth of r²SCAN's 1s level with no hole, less the mean in the perfect cell. For that, the levels of the half of the atoms that lie furthest from the defect are aligned with the perfect cell's. The O is the hydroxyl's, or at a vacancy the one within 4 Å whose level the vacancy changes most, up or down. It's compared with the O at the same site of the perfect film. A film's spectrum would be the mean over all its O. In, Ga and Zn count as bonded to O within 2.65, 2.35 and 2.5 Å, and to H within 2.45, 2.2 and 2.25, and H to O within 1.3.", "film's_making": "The film is modelled by 8 cubic, periodic and stoichiometric cells of 168 atoms, with no surface and no hydrogen of their own. A learned potential cooled each from a melt, at 10 K/ps from 1,900 to 700 K, at no pressure. r²SCAN relaxed the cells to zero pressure, though a cube keeps a shear stress of about 1 GPa, and aged them: it put a vacancy (neutral, and +2) or a proton at each O, or a hydride beside each metal atom, relaxed, undid that and relaxed again, and kept any form that was over 0.04 eV lower with no O–O or metal–metal bond. A wider search can still find lower ones. A sputtered or ALD film isn't made so, and its structure may differ.", "known_errors": "At three sites in r²SCAN with a whole hole, a 3×3×3 mesh in place of the four k-points changed the cross-section by 1% on average, and moved the edge and peaks by at most 0.1 eV, though a faint peak can come or go. No larger cell was tried, and no second code has repeated a spectrum.", "lab_check": "Six measured peaks of crystalline β-Ga₂O₃, In₂O₃ and Mg(OH)₂ were compared with our nearest ones. On the scale that we had fixed beforehand, from the highest peaks of ZnO and MgO, r²SCAN's with a whole hole were 1.0 eV off on average, or 30% of the peaks' spacing, which misses our bar of 15%. That matched different peaks of MgO, so after seeing the spectra we set the scale here on ZnO alone. On it the miss is 0.5 eV (15%) with a whole hole in either functional, which is no fresh test. Half a hole does as well on the oxides, but gives no separate first peak in the hydroxide. The heights weren't checked, and we found no measured spectrum of a film like these or of a defect.", "series": "O K edges: oxygen vacancies in amorphous InGaZnO₄", "cell": {"name": "cell 8, site 111", "atoms_with_no_defect": "In24 Ga24 Zn24 O96", "side_Å": 12.92, "film's_density_g/cm³": 5.84}, "charge": "0", "metals_about_the_vacant_site_in_the_perfect_film": "In2Zn2", "atoms_within_4_Å_of_the_defect_or_described_below,_by_their_numbers_in_this_cell,_xyz_in_Å": "the vacant site: 0.00 0.00 0.00; In 5: 0.33 1.68 0.32; Zn 51: 1.79 -0.41 -0.15; In 19: -1.96 -0.45 1.30; O 157: -0.81 -2.13 0.85; O 79: -1.55 1.60 1.48; O 110: -1.38 2.04 -1.22; Ga 32: 0.45 -2.03 2.19; O 135: 2.12 -1.47 1.62; O 78: -0.38 -0.60 3.03; O 130: 2.19 -1.58 -1.68; O 115: -0.18 -0.30 -3.30; Zn 55: 1.02 0.69 3.23; O 151: 1.52 2.20 2.21; O 158: 3.35 0.71 -0.61; In 12: 0.03 2.15 -2.77; O 91: 1.29 3.19 -0.87; Zn 64: -1.40 -3.24 -0.59; Zn 48: 1.76 -0.34 -3.12; O 82: -3.63 -0.96 0.21; In 17: -2.62 2.99 0.37", "about_this_form": ["In r²SCAN this form's highest filled level lies 0.3 to 0.7 eV under the conduction edge. ", "The film doesn't go back once this defect is undone, so its changes include a lasting rearrangement."], "O": "atom 115", "is": "the most changed O within 4 Å", "neighbours_(and_how_many_O_each_metal_has)": "Zn at 1.94 Å (4 O), Zn at 1.95 Å (4 O), Zn at 2.06 Å (5 O), In at 2.51 Å (6 O)", "from_the_defect_Å": 3.32, "in_the_perfect_film": "Zn at 1.90 Å (3 O), Zn at 2.00 Å (4 O), Zn at 2.01 Å (4 O), In at 2.18 Å (6 O)", "moved_from_there_Å": 0.47, "initial-state_shift_in_r²SCAN_eV": -0.4, "of_which_the_change_from_the_perfect_film_eV": -0.68, "absorption_in_the_perfect_film": {"cross-section_in_Mb_at_every_0.5_eV_from_528_eV": {"r²SCAN, whole hole": "0.00 0.00 0.00 0.00 0.00 0.01 0.05 0.11 0.22 0.46 0.83 0.99 0.88 0.77 0.71 0.71 0.74 0.91 1.04 0.95 0.81 0.67 0.55 0.50 0.51 0.50 0.47 0.44 0.43 0.43 0.44 0.46 0.44 0.40 0.36 0.39 0.40 0.38 0.34 0.30 0.30", "r²SCAN, half a hole": "0.00 0.00 0.00 0.00 0.01 0.03 0.08 0.16 0.28 0.50 0.80 0.91 0.87 0.80 0.73 0.68 0.79 1.02 1.14 1.15 1.10 0.91 0.73 0.67 0.66 0.61 0.57 0.56 0.56 0.53 0.54 0.57 0.53 0.46 0.47 0.49 0.47 0.42 0.37 0.36 0.35", "LAK, whole hole": "0.00 0.00 0.00 0.00 0.00 0.01 0.05 0.12 0.25 0.52 0.88 1.00 0.86 0.74 0.68 0.69 0.76 0.94 0.99 0.86 0.73 0.61 0.51 0.47 0.48 0.47 0.44 0.42 0.42 0.41 0.42 0.45 0.44 0.39 0.37 0.40 0.40 0.37 0.33 0.29 0.30"}, "peaks_in_eV_(and_Mb)": {"r²SCAN, whole hole": "533.5 (0.99), 537.0 (1.04), 545.8 (0.40)", "r²SCAN, half a hole": "533.5 (0.91), 537.4 (1.15), 543.5 (0.57)", "LAK, whole hole": "533.4 (1.00), 536.8 (1.00), 543.6 (0.45), 545.7 (0.40)"}, "edge_eV": {"r²SCAN, whole hole": 532.08, "r²SCAN, half a hole": 531.9, "LAK, whole hole": 532.01}, "mean_energy_eV": {"r²SCAN, whole hole": 538.63, "r²SCAN, half a hole": 538.87, "LAK, whole hole": 538.57}}, "absorption_with_the_defect": {"cross-section_in_Mb_at_every_0.5_eV_from_528_eV": {"r²SCAN, whole hole": "0.00 0.00 0.00 0.00 0.01 0.04 0.11 0.26 0.50 0.76 0.85 0.79 0.73 0.72 0.71 0.73 0.86 1.03 0.98 0.81 0.71 0.63 0.56 0.49 0.46 0.47 0.49 0.47 0.44 0.39 0.33 0.29 0.27 0.24 0.25 0.29 0.32 0.34 0.35 0.37 0.37", "r²SCAN, half a hole": "0.00 0.00 0.00 0.01 0.03 0.08 0.18 0.33 0.55 0.74 0.78 0.74 0.77 0.78 0.74 0.78 0.95 1.12 1.15 1.07 0.95 0.85 0.75 0.66 0.63 0.66 0.66 0.61 0.54 0.47 0.41 0.36 0.30 0.29 0.32 0.35 0.37 0.38 0.40 0.41 0.40", "LAK, whole hole": "0.00 0.00 0.00 0.00 0.01 0.05 0.13 0.30 0.56 0.79 0.84 0.77 0.71 0.70 0.71 0.74 0.87 0.99 0.90 0.75 0.67 0.59 0.53 0.47 0.45 0.46 0.48 0.45 0.41 0.37 0.32 0.28 0.26 0.23 0.25 0.29 0.31 0.33 0.35 0.38 0.38"}, "peaks_in_eV_(and_Mb)": {"r²SCAN, whole hole": "532.9 (0.85), 536.6 (1.04)", "r²SCAN, half a hole": "532.8 (0.78), 534.3 (0.79), 536.8 (1.15), 540.8 (0.67)", "LAK, whole hole": "532.8 (0.85), 536.5 (0.99)"}, "edge_eV": {"r²SCAN, whole hole": 531.47, "r²SCAN, half a hole": 531.27, "LAK, whole hole": 531.38}, "mean_energy_eV": {"r²SCAN, whole hole": 538.16, "r²SCAN, half a hole": 538.37, "LAK, whole hole": 538.1}}, "change_from_the_perfect_film_eV": {"edge": {"r²SCAN, whole hole": -0.61, "r²SCAN, half a hole": -0.63, "LAK, whole hole": -0.63}, "mean energy": {"r²SCAN, whole hole": -0.46, "r²SCAN, half a hole": -0.51, "LAK, whole hole": -0.46}}, "run_times": ["r²SCAN ground state, with core levels and field gradients, in VASP, 2 runs (167 to 168 atoms): 492 to 607 s each on 16 vCPUs (AMD EPYC).", "r²SCAN single point with a core hole, and its absorption at that density, in VASP, 2 runs (167 to 168 atoms): 1,683 to 3,655 s each on 16 vCPUs (AMD EPYC).", "r²SCAN single point with half a core hole, and its absorption at that density, in VASP, 2 runs (167 to 168 atoms): 1,747 to 2,694 s each on 16 vCPUs (AMD EPYC, Intel Xeon).", "LAK single point with a core hole, and its absorption at that density, in VASP, 2 runs (167 to 168 atoms): 1,827 to 2,321 s each on 16 vCPUs (AMD EPYC).", "LAK ground state, with core levels and field gradients, in VASP, 2 runs (167 to 168 atoms): 1,066 to 1,145 s each on 16 vCPUs (AMD EPYC, Intel Xeon)."]}